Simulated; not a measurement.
{"step": "Si2H6* → 2 SiH3*", "covered_by": "F*, 25 in the cell, or 16.3 a nm²", "face": "NbSi₂(10-12)", "about": "Part of a network of reactions for the thermal atomic layer deposition of NbSi2 on itself. The slab was cut from the crystal at rev-vdW-DF2's lattice (a = 4.810, c = 6.607 Å), and is 7.6 Å thick, with its lowest 52% of atoms held and Si outermost. In rev-vdW-DF2 it had the lowest surface energy, by only 1 to 3%, of 24 endings of 6 low-index faces that aren't polar, each in its smallest cell, at chemical potentials midway between those of the film's equilibria with its two neighbouring solids. In rev-vdW-DF2's tests of this slab with Cl, CO and an adatom, a finer k-mesh than the energies' moved an energy of adsorption by up to 0.006 eV (0.5%), a wider cell (where the site was the same) by 0.01 eV (1.0%), and more held layers by 0.03 eV (2.5%), where the percentages are of those energies' mean size.", "method": "Plane-wave PAW DFT in our DFT code. rev-vdW-DF2 made the structures and vibrations, from starts that learned potentials proposed, and r²SCAN+rVV10, optB88-vdW and RPBE are single points on those structures. optB88-vdW is close kin to rev-vdW-DF2, so their agreement shows little. RPBE has no dispersion, so it binds large fragments too weakly, to the slab and to each other. A star marks what is adsorbed. Energies are electronic, with no zero-point energy unless they say so. PET-MAD ran with D3 dispersion. The slab is Nb27Si60, with its lowest 45 atoms held, in a cell of 1.53 nm² by 27.5 Å, with a dipole correction. Its k-mesh is 2×2 shifted for structures and 3×3 shifted for energies, which are extrapolated from a Gaussian smearing of 0.2 eV. Each energy had a search for lower electronic states. rev-vdW-DF2's also tested for a magnet, and the other methods have spin only where it found one. In a bond or a structure the slab's atoms are marked (s) and the layer's (l), and z is from the slab's highest atom under the layer alone. Atoms count as bonded within 1.22 times the sum of their covalent radii plus 0.1 Å, and hollows of different stacking aren't told apart. Wavenumbers are with the slab held still, so by the reduced mass the stretch of a bond to one of its atoms is too low, by up to about half where that atom is much the lighter. The layer is held still too, so the stretch of a heavy atom's bond to one of its light atoms can be several times too low. The layer's copies are spectators, and whatever the equation names is added to them. Every structure has that same count, which stay whole on the slab but are arranged anew, and its energy is taken against the layer alone, as its own search arranged it, which needn't be the lowest way. What is added can squeeze the spectators into the rest of a small cell, which can cost more than on a wide face at this coverage. Only a metal atom that is added, bare or in a complex, may bond to spectators, and not if one of its ligands is their like. Any other bond to one counts as another species, and so as another step. Whether such a layer would form, or last at a process's temperature, isn't tested here. Each reactant and product is at its lowest found, in a cell of its own with the whole layer. But Si2H6* was sought by landing the free molecule, so a lower form may lie behind a barrier. A path may pass through such a form, and the values still count from the given one.", "the_layer_alone_in_rev-vdW-DF2": {"copies_by_their_bonds": {"F to 1 Si": 13, "F to 1 Nb and 1 Si": 10, "F to 2 Nb and 1 Si": 2}, "copies_under_a_slab_atom": 3, "it_rebuilds_the_face": "It moves atoms of the slab by up to about 1.6 Å."}, "search": "The learned potential PET-MAD began 36 scans and 80 guesses with the bonds half made, tried tops in 144 further arrangements of the spectators, and refined the lowest.", "known_errors": ["Against 15 barriers of small molecules on Ru, Rh, Ir and NiAl, derived from measurements (three are those of functionals that match molecular beams, one of them RPBE), the mean absolute error was 0.41 eV (46% of the mean size) in rev-vdW-DF2, 0.50 (55%) in r²SCAN+rVV10, 0.35 (39%) in optB88-vdW and 0.16 (18%) in RPBE. On average rev-vdW-DF2 put the 7 from the gas 0.56 eV (77%) too low, the 5 splittings on the surface 0.29 eV (31%) too low and the 3 recombinations 0.28 eV (22%) too high. In rev-vdW-DF2, 29 differences between them of over 0.2 eV (0.87 on average) were 58% off, and 86% had the right sign. So rev-vdW-DF2 missed our pass mark (0.2 eV and 25%, with differences under 50% off and 85% right in sign). RPBE met it. Trends between faces are barely tested. No measured case had a halogen, a precursor or a large ligand, or was on Mo or a silicide.", "That check is of clean faces. Among spectators only two values were checked, water's binding among O on Ru and CO's barrier to burning among O on Rh (with 0.44 of a layer, against the measured 0.5), and the mean absolute error was 0.18 eV (20% of the mean size) in rev-vdW-DF2, 0.33 (37%) in r²SCAN+rVV10, 0.18 (21%) in optB88-vdW and 0.27 (30%) in RPBE. These are too few for a pass.", "A lower arrangement may exist. A fragment that is no step's reactant has seldom had such a start.", "Of 161 random states and tops on covered faces, a search twice as long from another seed found one lower by over 0.1 eV for 29 (18%), by 1.12 eV at most, and only a higher one for 25. It found one for 1 of the 2 that had none.", "In 14 random cases with no spin in the narrower cells, VASP's r²SCAN+rVV10 gave the saddles' heights over their two ends within 0.008 eV of this program's on average (1.0% of their mean size), and 0.04 eV at worst."], "outcome": "Its barrier is unknown, which doesn't show that the step is slow. DFT converged no saddle on the lowest proposed path, and gave no sound estimate of its top.", "reaction_energy_eV": {"covered": {"r²SCAN+rVV10": 1.07, "optB88-vdW": 1.08, "RPBE": 2.18, "signs": "agree"}, "clean": {"rev-vdW-DF2": -0.96, "r²SCAN+rVV10": -1.08, "optB88-vdW": -1.01, "RPBE": -0.79}}, "notes": ["Si2H6* is bound differently on the clean face (Si to 2 Nb and 1 Si; H to 1 Nb (×2)), so the two faces' values are of unlike states."], "doubts": ["Some of these results are doubtful; see the notes after them."], "notes_on_the_results": {"doubts": ["Si2H6*, with the layer, moves an atom of the slab by about 1.56 Å, so it doesn't simply lie on the face as that was cut.", "On PET-MAD 33 of 112 starts of Si2H6* broke up, so it may split where it reaches the slab, as most of those starts put it in a ready hole in the layer. Its state is only the lowest that stayed whole.", "In rev-vdW-DF2 2 of 4 starts of Si2H6* on the clean face didn't stay as they were. The lowest of those became SiH3SiH2* + H*, 0.05 eV above the given state, which may be short-lived.", "On PET-MAD 15 of 40 starts of Si2H6* on the clean face broke up, so it may split as it lands. Its state is only the lowest that stayed whole.", "SiH3*, with the layer, moves an atom of the slab by about 1.47 Å, so it doesn't simply lie on the face as that was cut."]}, "run_times": ["a search for a fragment's layers with the learned potential PET-MAD (123 atoms): 4,929 s on 16 vCPUs (AMD EPYC).", "anneals by molecular dynamics, and relaxations with a learned potential, and not DFT (112 atoms): 161 s on one shared H100.", "relaxations with a learned potential, and not DFT (112 atoms): 2 s on one shared H100.", "rev-vdW-DF2 relaxation of a slab in our DFT code, 4 runs (112 atoms): 68 to 85 s each on 16 vCPUs (AMD EPYC).", "rev-vdW-DF2 single point on a slab in our DFT code, with a search for lower electronic states, 3 runs (112 atoms): 32 to 588 s each on 16 vCPUs (AMD EPYC, Intel Xeon).", "a search for a fragment's poses with the learned potential PET-MAD (95 atoms): 325 s on 16 vCPUs (AMD EPYC).", "a search for a step's saddles with the learned potential PET-MAD, 2 runs (95 to 120 atoms): 657 to 4,021 s each on 16 vCPUs (AMD EPYC, Intel Xeon).", "a search for a fragment's poses among spectators with the learned potential PET-MAD (120 atoms): 1,492 s on 16 vCPUs (AMD EPYC).", "rev-vdW-DF2 search for a saddle and its ends in our DFT code, with the learned potential PET-MAD choosing the steps (120 atoms): 5,545 s on 16 vCPUs (AMD EPYC).", "r²SCAN+rVV10 single point on a slab in our DFT code, with a search for lower electronic states (112 atoms): 146 s on 16 vCPUs (AMD EPYC).", "optB88-vdW single point on a slab in our DFT code, with a search for lower electronic states (112 atoms): 81 s on 16 vCPUs (Intel Xeon).", "RPBE single point on a slab in our DFT code, with a search for lower electronic states (112 atoms): 77 s on 16 vCPUs (Intel Xeon).", "rev-vdW-DF2 relaxation of a held top in our DFT code, with the learned potential PET-MAD choosing the steps (120 atoms): 278 s on 16 vCPUs (AMD EPYC)."]}